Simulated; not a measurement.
{"formula": "Li2CrV(P2O7)2", "space_group": "P1", "property": "electric field gradients and quadrupole couplings", "method": {"name": "r²SCAN+U (U = 1 eV on Cr and 1 eV on V)", "program": "dft", "known_error": "In our tests on 74 crystals, none a known magnet or with a U, 83 quadrupole couplings lay typically 10% from the measured ones, but small ones can be far off, and in four salts with nearly degenerate d orbitals Fe's Mössbauer splittings were mostly 1.6 to 3 times too large."}, "notes": ["The gradients are for atoms at rest. Vzz is the tensor's principal value of largest size. A coupling is the size of eQVzz/h, for the isotope's tabulated quadrupole moment Q (Stone, IAEA, INDC(NDS)-0833, 2021). A site's number counts its element's sites in the structure's order.", "The gradients are those of the magnetic state, whose order, uneven filling of the orbitals or slight distortion can give a site a gradient or an asymmetry that the structure's symmetry forbids. Where it makes a site's atoms differ, the largest is given. An NQR line leaves out the hyperfine field of that order, which would split it.", "The remaining notes are on the crystal's structure and ground state.", "In our tests on oxides, the gap in r²SCAN with a U missed measured ones by 0.5 eV on average, and was about as often too wide as too narrow.", "r²SCAN+U can choose the wrong magnetic order, or give one to a crystal that really has none."], "caution": "Some of these results are doubtful; see the notes after them.", "structure": {"cell": {"a": 4.804, "b": 6.964, "c": 8.084, "alpha": 89.68, "beta": 89.73, "gamma": 71.1}, "sites": [["Li", "1a", 0, 0, 0], ["Li", "1a", 0.352, 0.6554, 0.4992], ["Cr", "1a", 0.3936, 0.6004, 0.1377], ["V", "1a", 0.9631, 0.0567, 0.6376], ["P", "1a", 0.3935, 0.2421, 0.4181], ["P", "1a", 0.5813, 0.8024, 0.8185], ["P", "1a", 0.7767, 0.8483, 0.316], ["P", "1a", 0.9733, 0.4123, 0.9262], ["O", "1a", 0.047, 0.2098, 0.839], ["O", "1a", 0.1292, 0.1782, 0.4589], ["O", "1a", 0.2445, 0.4692, 0.9624], ["O", "1a", 0.3119, 0.4453, 0.3298], ["O", "1a", 0.3645, 0.8453, 0.6756], ["O", "1a", 0.4262, 0.8157, 0.9848], ["O", "1a", 0.5662, 0.726, 0.3168], ["O", "1a", 0.5776, 0.2439, 0.5709], ["O", "1a", 0.5883, 0.0823, 0.2859], ["O", "1a", 0.7848, 0.4189, 0.079], ["O", "1a", 0.7812, 0.5729, 0.7908], ["O", "1a", 0.781, 0.9332, 0.8172], ["O", "1a", 0.9297, 0.8338, 0.4817], ["O", "1a", 0.9904, 0.8036, 0.1711]], "relaxed_in": "r²SCAN+U (U = 1 eV on Cr and 1 eV on V)", "starting_structure": "a calculated one from the Alexandria database"}, "values": {"sites": {"Li1": {"Vzz_1e21_V_per_m2": 0.168, "asymmetry": 0.86, "isotope": "7Li", "quadrupole_coupling_size_MHz": 0.163, "highest_NQR_line_MHz": 0.091}, "Li2": {"Vzz_1e21_V_per_m2": 0.146, "asymmetry": 0.55, "isotope": "7Li", "quadrupole_coupling_size_MHz": 0.141, "highest_NQR_line_MHz": 0.074}, "Cr": {"Vzz_1e21_V_per_m2": 1.39, "asymmetry": 0.49, "isotope": "53Cr", "quadrupole_coupling_size_MHz": 5.03, "highest_NQR_line_MHz": 2.61}, "V": {"Vzz_1e21_V_per_m2": -8.0, "asymmetry": 0.21, "Vzz_axis": "at 68° to its shortest bond (to O)", "isotope": "51V", "quadrupole_coupling_size_MHz": 10.1, "highest_NQR_line_MHz": 2.15}, "P1": {"Vzz_1e21_V_per_m2": 5.39, "asymmetry": 0.2}, "P2": {"Vzz_1e21_V_per_m2": 4.71, "asymmetry": 0.18}, "P3": {"Vzz_1e21_V_per_m2": 5.27, "asymmetry": 0.17}, "P4": {"Vzz_1e21_V_per_m2": 6.14, "asymmetry": 0.17}, "O1": {"Vzz_1e21_V_per_m2": 9.77, "asymmetry": 0.38, "isotope": "17O", "quadrupole_coupling_size_MHz": 6.05, "highest_NQR_line_MHz": 1.77}, "O2": {"Vzz_1e21_V_per_m2": 9.37, "asymmetry": 0.08, "isotope": "17O", "quadrupole_coupling_size_MHz": 5.8, "highest_NQR_line_MHz": 1.74}, "O3": {"Vzz_1e21_V_per_m2": 9.99, "asymmetry": 0.15, "isotope": "17O", "quadrupole_coupling_size_MHz": 6.18, "highest_NQR_line_MHz": 1.85}, "O4": {"Vzz_1e21_V_per_m2": 10.1, "asymmetry": 0.38, "isotope": "17O", "quadrupole_coupling_size_MHz": 6.27, "highest_NQR_line_MHz": 1.83}, "O5": {"Vzz_1e21_V_per_m2": 9.08, "asymmetry": 0.32, "isotope": "17O", "quadrupole_coupling_size_MHz": 5.62, "highest_NQR_line_MHz": 1.66}, "O6": {"Vzz_1e21_V_per_m2": 9.43, "asymmetry": 0.49, "isotope": "17O", "quadrupole_coupling_size_MHz": 5.84, "highest_NQR_line_MHz": 1.68}, "O7": {"Vzz_1e21_V_per_m2": 9.71, "asymmetry": 0.33, "isotope": "17O", "quadrupole_coupling_size_MHz": 6.01, "highest_NQR_line_MHz": 1.77}, "O8": {"Vzz_1e21_V_per_m2": 8.95, "asymmetry": 0.44, "isotope": "17O", "quadrupole_coupling_size_MHz": 5.54, "highest_NQR_line_MHz": 1.61}, "O9": {"Vzz_1e21_V_per_m2": 12.8, "asymmetry": 0.58, "isotope": "17O", "quadrupole_coupling_size_MHz": 7.91, "highest_NQR_line_MHz": 2.25}, "O10": {"Vzz_1e21_V_per_m2": 9.8, "asymmetry": 0.62, "isotope": "17O", "quadrupole_coupling_size_MHz": 6.06, "highest_NQR_line_MHz": 1.71}, "O11": {"Vzz_1e21_V_per_m2": 12.8, "asymmetry": 0.57, "isotope": "17O", "quadrupole_coupling_size_MHz": 7.91, "highest_NQR_line_MHz": 2.25}, "O12": {"Vzz_1e21_V_per_m2": 9.29, "asymmetry": 0.14, "isotope": "17O", "quadrupole_coupling_size_MHz": 5.75, "highest_NQR_line_MHz": 1.72}, "O13": {"Vzz_1e21_V_per_m2": 9.06, "asymmetry": 0.42, "isotope": "17O", "quadrupole_coupling_size_MHz": 5.61, "highest_NQR_line_MHz": 1.63}, "O14": {"Vzz_1e21_V_per_m2": 9.5, "asymmetry": 0.46, "isotope": "17O", "quadrupole_coupling_size_MHz": 5.88, "highest_NQR_line_MHz": 1.7}}}, "ground_state": {"method": "r²SCAN+U", "program": "dft", "energy_above_hull_meV_per_atom": 0, "magnetic_order": "ferromagnetic", "kind_of_order_is_decided_in_this_method": false}, "notes_on_the_results": {"notes": ["By Löwdin's projections, V's d orbitals hold 3.15 electrons, and dxy + dx²−y² − (dxz + dyz)/2 − dz² is −0.63, with z along the axis of Vzz. These counts move charge from anions to cations, so they compare only between sites with like neighbours, and to about 0.03 electron. A positive imbalance makes Vzz more positive, but uneven p orbitals, which aren't counted, often outweigh it.", "Where the asymmetry is near 1, Vzz's sign and axis say little.", "The remaining notes are on the crystal's structure and ground state.", "The magnetic order is undecided, since the lowest states are too close to rank with confidence.", "The gap depends on the order: in r²SCAN+U and on the same k-points, another state, with opposed spins and no net moment, has a gap that is 0.11 eV wider.", "The electrons with a U may settle in several states, and this is the lowest that a search found in this cell."]}, "run_times": {"this_property": ["r²SCAN+U single point with electric field gradients (22 atoms, 192 k-points, spin-polarised): 63 s on 16 vCPUs (AMD EPYC).", "r²SCAN+U single point (22 atoms, 192 k-points, spin-polarised): 82 s on 16 vCPUs (AMD EPYC).", "Together these used 39 vCPU-minutes."]}}